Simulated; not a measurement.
{"fragment": "AlH(N(CH3)3)", "formula": "AlC3H10N", "face": "Cu(111)", "about": "Part of a network of reactions for the thermal atomic layer deposition of Cu on itself. The slab was cut from the crystal at rev-vdW-DF2's lattice (a = 3.608 Å), and is 6.2 Å thick, with its lowest 50% of atoms held. In rev-vdW-DF2's tests of this slab with Cl, CO and an adatom, a finer k-mesh than the energies' moved an energy of adsorption by up to 0.02 eV (1.4%), a wider cell (where the site was the same) by 0.03 eV (2.2%), and more held layers by 0.04 eV (3.0%), where the percentages are of those energies' mean size.", "method": "Plane-wave PAW DFT. rev-vdW-DF2 made the structures and vibrations, from starts that learned potentials proposed, and r²SCAN+rVV10, optB88-vdW and RPBE are single points on those structures. optB88-vdW is close kin to rev-vdW-DF2, so their agreement shows little, and RPBE has no dispersion, so it binds large fragments too weakly. A star marks what is adsorbed. Each fragment is alone in its cell on a clean face, where a film that grows is crowded and rough. Energies are electronic, with no zero-point energy unless they say so. The slab is Cu64, with its lowest 32 atoms held, in a cell of 0.90 nm² by 25 Å, with a dipole correction. Its k-mesh is 2×2 shifted for structures and 4×4 shifted for energies, which are extrapolated from a Gaussian smearing of 0.2 eV. Each energy had a search for lower electronic states. rev-vdW-DF2's also tested for a magnet, and the other methods have spin only where it found one. Free molecules and solids were relaxed in rev-vdW-DF2 too, in cells and meshes of their own, and each method has one cutoff for them and the slab. Atoms count as bonded within 1.22 times the sum of their covalent radii plus 0.1 Å, and hollows of different stacking aren't told apart. Wavenumbers are with the slab held still, so by the reduced mass the stretch of a bond to one of its atoms is too low, by up to about half where that atom is much the lighter.", "search": "The learned potential PET-MAD relaxed 112 starts, which were made by docking it at random sites. It then tried 96 changes to the lowest. Another learned potential relaxed 144 more starts. DFT relaxed 5 of the proposed structures.", "known_errors": ["Against 9 binding energies of H, O and small molecules on Ru, Rh and Ir, derived from measurements, the mean absolute error was 0.33 eV (29% of the mean size) in rev-vdW-DF2, 0.49 (43%) in r²SCAN+rVV10, 0.33 (29%) in optB88-vdW and 0.29 (25%) in RPBE. In rev-vdW-DF2, all of them were too strong. RPBE's error is mostly that of NH₃ and two alkanes, which it binds too weakly or not at all. In rev-vdW-DF2, 7 differences between them of over 0.2 eV (0.61 on average) were 25% off, and 100% had the right sign. So rev-vdW-DF2 missed our pass mark (0.2 eV and 25%, with differences under 50% off and 85% right in sign). Trends between faces are barely tested. No measured case had a halogen, a precursor or a large ligand, or was on Mo or a compound.", "In all 26 whole reactions that were checked against tabulated enthalpies (of metal halides, carbonyls and RuO₄), all four methods put the way from the gaseous precursor to the film too far uphill, by a mean 1.6 to 1.9 eV a molecule (47% to 57% of the mean size). Their spread doesn't show this error, and how it's shared among the steps is unknown.", "A random 75 early fragments were searched again, about three times as hard and from another seed. In rev-vdW-DF2 that found a state over 0.1 eV lower (3% of a mean formation energy) in 6 of them, by at most 0.8 eV. The larger ones among them had had about 50 to 65 starts on PET-MAD, where later ones have 112."], "first_starts_that_became_something_else_on_PET-MAD": {"Al(N(CH3)3)* + H*": 21}, "formation_energy_eV": {"reaction": "Al(solid) + 3 CH4(g) + NH3(g) → AlH(N(CH3)3)* + 2.5 H2(g)", "rev-vdW-DF2": 1.32, "r²SCAN+rVV10": 1.46, "optB88-vdW": 1.12, "RPBE": 2.8, "range": "1.68 eV, 100% of their mean size (0.34 eV without RPBE)", "signs": "agree"}, "in_rev-vdW-DF2": {"bonded": "Al to 3 Cu", "bonds_to_the_slab_Å": {"Al1–Cu(s)": [2.45, 2.47, 2.53]}, "own_bonds_Å": {"Al1–N6": 2.11, "C2–N6": 1.49, "N6–C7": 1.49, "N6–C11": 1.48, "Al1–H15": 1.61}, "bader_charge_e": 0.99, "bader_charges_e": {"Al1": 1.74, "C2": 0.28, "N6": -1.12, "C7": 0.28, "C11": 0.27}, "work_function_eV": {"clean": 5.02, "with_it": 3.25}, "d_band_centre_of_the_bonded_atoms_when_clean_eV": -2.44, "largest_move_of_a_slab_atom_Å": 0.06, "wavenumbers_cm-1": "31 38 56 86 97 158 210 240 244 281 304 330 405 413 424 483 701 802 981 984 1033 1079 1080 1208 1223 1230 1385 1385 1421 1425 1425 1440 1448 1453 1464 1759 2908 2923 2927 2988 3003 3004 3013 3040 3042", "poses_and_their_eV_above_it_on_the_structures_mesh": [["Al to 3 Cu", 0.0], ["Al to 3 Cu; H to 1 Cu", 0.15]], "structure_Å": "Al1 0.00 0.00 2.01; C2 -1.59 0.46 4.38; H3 -2.15 0.15 5.28; H4 -0.67 0.99 4.68; H5 -2.22 1.14 3.78; N6 -1.23 -0.72 3.56; C7 -0.38 -1.65 4.35; H8 -0.12 -2.51 3.73; H9 -0.92 -1.99 5.25; H10 0.54 -1.13 4.65; C11 -2.48 -1.43 3.18; H12 -3.11 -0.76 2.58; H13 -3.02 -1.75 4.08; H14 -2.23 -2.31 2.57; H15 1.03 0.60 3.10; Cu(s) -0.01 -1.46 0.04; Cu(s) -1.29 0.77 0.05; Cu(s) 1.28 0.77 -0.03"}, "doubts": ["Some of these results are doubtful; see the notes after them."], "notes_on_the_results": {"doubts": ["In DFT 1 of its 5 starts didn't stay whole, and the lowest of those became Al(N(CH3)3)* + H*, so this minimum may be a high and short-lived one, whose energy is no guide to how strongly the face binds it."]}, "run_times": ["a search for a fragment's poses with the learned potential PET-MAD (79 atoms): 726 s on 16 vCPUs (AMD EPYC).", "relaxations with a learned potential, and not DFT (79 atoms): 31 s on one shared H100.", "rev-vdW-DF2 relaxation of a slab, 6 runs (64 to 79 atoms): 33 to 420 s each on 16 vCPUs (AMD EPYC).", "rev-vdW-DF2 single point on a slab, with a search for lower electronic states, 3 runs (64 to 79 atoms): 22 to 346 s each on 16 vCPUs (AMD EPYC).", "r²SCAN+rVV10 single point on a slab, with a search for lower electronic states, 2 runs (64 to 79 atoms): 210 to 768 s each on 16 vCPUs (AMD EPYC, Intel Xeon).", "optB88-vdW single point on a slab, with a search for lower electronic states, 2 runs (64 to 79 atoms): 73 to 89 s each on 16 vCPUs (AMD EPYC, Intel Xeon).", "RPBE single point on a slab, with a search for lower electronic states, 2 runs (64 to 79 atoms): 50 to 88 s each on 16 vCPUs (AMD EPYC, Intel Xeon).", "rev-vdW-DF2 force constants of an adsorbate by finite differences in the DFT code, 3 runs (79 atoms): 363 to 784 s each on 16 vCPUs (AMD EPYC, Intel Xeon)."]}